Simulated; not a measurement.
{"material": "amorphous SiO₂/largely crystalline HfO₂ with an oxide layer of 75% Ta and 25% Ga", "family": "dipole layers between amorphous silica and largely crystalline hafnia", "design": {"dopant": "Ga", "codopant": "Ta", "share": 75}, "added_cations_1e14_per_cm2": {"Ga": 1.81, "Ta": 5.44}, "method": "Learned potentials made this structure. NEP89 quenched the two films, and PET-MAD relaxed them, and then, with every mass set to 25 u, melted the middle of the stack at 5000 K, held it at 3200 K for 4.5 ps, cooled it to 1400 K in 9 ps and then to 100 K, and relaxed it. r²SCAN at 500 eV (PAW, Γ point, dipole correction) then relaxed it for up to 12 steps, towards 0.12 eV/Å. Atoms tagged 0 stayed where the potentials put them, and those tagged 2 moved as one body. The undoped stacks' and crystalline oxides' values were calculated beforehand in the DFT code, with the same PAW files. A threshold shift is the vacuum step of a blank, which is the same stack with a layer of HfO₂, less this stack's.", "check_against_measurements": "This method missed its check: for six elements, differences between mean shifts were 0.32 V off, where 0.25 was allowed and predicting no change gives 0.44. That supports a large change's direction, and not its size. The other quantities are unchecked. No measured shift was compared for Ga.", "limits": "There is no silicon channel, gate metal or fixed charge, and the layer was put at the interface by hand. The potentials have no explicit long-range electrostatics. PET-MAD's energies favour large dipoles more than r²SCAN's do, so it probably exaggerates differences between layers. The slab's free faces can set its gap. The melt's height is fixed by an assumed volume for each oxide, which the added thickness mostly repeats.", "note": "This is one small glass. Its step scatters from glass to glass by 0.6 to 1.2 V, depending on the layer, so only the mean of many is a prediction. A state's shares are as the DFT code divides it among the atoms, and another division would give other shares.", "zero_of_the_shifts": "The blank only adds HfO₂ to HfO₂, which should shift nothing, yet its vacuum step lies 0.26 ± 0.05 V from that of the stack with no layer, for an unknown cause. So the zero of these shifts is unsure by about that much, and those from the blank were mostly more negative than the measured ones. This layer's mean shift is negative from the blank and positive from the stack with no layer, so the calculation doesn't show which way it moves a threshold.", "threshold_shift_of_all_cells_V": {"mean": -0.124, "standard_error": 0.075, "cells": 127, "mean_from_the_stack_with_no_layer": 0.145}, "r2SCAN": {"vacuum_step_hafnia_less_silica_eV": -1.447, "slab_gap_eV": 3.803, "highest_filled_state_shares": {"O": 0.95, "Si": 0.0, "Hf": 0.05, "Ta": 0.0, "Ga": 0.0}, "lowest_empty_state_shares": {"O": 0.36, "Si": 0.0, "Hf": 0.05, "Ta": 0.58, "Ga": 0.01}, "threshold_shift_V": -0.193, "largest_force_left_eV_per_angstrom": 0.107, "dopants": {"Ga": {"effective_coordination_number": 3.32, "oxygen_bond_angstrom": 1.811, "share_of_its_oxygens_on_Si": 0.14, "share_of_its_oxygens_on_Hf": 0.43}, "Ta": {"effective_coordination_number": 5.29, "oxygen_bond_angstrom": 1.951, "share_of_its_oxygens_on_Si": 0.11, "share_of_its_oxygens_on_Hf": 0.67}}, "Si_O_Si_bridges": 45, "oxygens_on_one_Si": 6, "O_O_bonds": 0}, "HSE06_on_that_structure": {"vacuum_step_hafnia_less_silica_eV": -1.537, "slab_gap_eV": 4.881}, "structure_from_the_learned_potentials": {"cell_angstrom": [10.5, 10.5, 29.0], "elements": "O O Si O Si O Si O O O O Si O Si O O Si O O O O O O Si O O O O Si O O O Si Si Si O O Si O O Si O Si O O Si Si O O Si O Si Si O Si Si O O O O O O O O O O O Si O O Si Si O O Hf Hf O O O Hf Hf O O O O Hf Hf O Hf O Hf Hf O O O O O O O Hf Hf O O O O O O O O O Hf Hf O O O Hf Hf O O Hf O Hf O O O O Hf O Hf Hf O Hf Hf O O O O O Hf O Hf O O O Ta Ga O Ta O O O Ga O O Ta Ta O O O O O Ta O O O O Ta O O O", "tags": "00001100111011010101000000110000100001011011001110101111010001100100101011122122111212212221211121221111211112211212122221222111222112221212122111111111111111111111111111", "positions_angstrom": [[2.664, 7.051, 7.227], [5.564, 3.476, 7.698], [6.219, 0.589, 6.728], [2.446, 10.055, 8.638], [4.321, 3.981, 11.484], [6.904, 8.934, 18.196], [6.163, 3.412, 6.198], [1.375, 8.033, 5.194], [2.027, 7.512, 16.826], [6.758, 6.741, 9.889], [2.418, 6.214, 18.94], [8.824, 4.387, 7.016], [5.186, 5.325, 11.511], [5.298, 1.217, 11.65], [7.292, 1.156, 7.84], [0.73, 5.857, 11.038], [5.41, 6.345, 5.704], [4.154, 6.981, 9.631], [6.736, 7.254, 5.395], [8.005, 2.003, 10.46], [0.376, 8.959, 7.446], [8.032, 5.595, 7.696], [9.531, 3.603, 8.256], [0.558, 3.048, 8.278], [3.46, 4.846, 8.277], [6.916, 9.828, 5.994], [5.713, 0.918, 10.083], [8.015, 9.992, 9.922], [0.179, 8.973, 5.847], [4.008, 6.889, 5.01], [3.392, 2.081, 8.298], [5.607, 4.732, 5.38], [1.205, 4.288, 11.111], [7.649, 8.38, 6.186], [3.836, 6.4, 8.154], [9.908, 4.815, 5.875], [5.872, 1.86, 5.731], [8.127, 1.53, 12.052], [5.21, 6.528, 7.303], [1.241, 7.936, 9.655], [9.402, 9.831, 10.812], [7.77, 8.082, 7.796], [5.357, 6.736, 10.718], [9.362, 6.71, 9.452], [9.162, 8.438, 5.548], [3.307, 0.58, 7.676], [7.919, 6.796, 8.755], [9.258, 0.349, 12.072], [8.454, 2.723, 13.061], [0.934, 4.253, 5.77], [2.746, 4.288, 11.655], [4.21, 3.451, 8.562], [7.258, 0.898, 9.49], [5.251, 6.116, 14.136], [1.044, 9.331, 8.86], [4.81, 7.534, 13.505], [0.987, 2.714, 5.148], [4.657, 3.355, 10.062], [1.383, 4.032, 7.299], [1.86, 5.415, 5.136], [4.829, 0.07, 7.424], [1.133, 3.348, 9.768], [5.717, 10.495, 16.552], [2.594, 0.757, 6.221], [7.766, 3.491, 6.216], [3.93, 0.411, 11.975], [0.278, 0.039, 5.341], [2.464, 6.873, 5.607], [5.242, 7.792, 11.938], [0.528, 1.597, 7.53], [0.037, 7.18, 10.43], [1.073, 1.298, 6.0], [10.058, 1.754, 18.349], [10.137, 3.318, 20.379], [8.532, 8.62, 19.8], [2.46, 8.752, 23.569], [0.99, 8.755, 22.176], [2.459, 3.679, 19.731], [8.961, 8.764, 21.968], [2.462, 1.75, 23.568], [0.776, 10.363, 18.561], [9.86, 8.858, 17.988], [10.14, 7.092, 20.176], [1.315, 0.004, 23.99], [9.472, 3.559, 15.568], [2.461, 5.248, 23.566], [10.378, 3.502, 22.453], [1.955, 0.343, 16.947], [7.715, 5.254, 23.553], [3.759, 7.001, 23.939], [5.124, 7.003, 22.463], [0.654, 6.992, 18.344], [3.758, 0.002, 23.944], [6.509, 4.113, 16.248], [1.331, 3.355, 16.975], [3.227, 5.227, 15.637], [8.961, 1.753, 21.971], [0.993, 4.994, 14.468], [0.993, 5.251, 22.17], [5.122, 0.003, 22.466], [3.868, 5.239, 19.852], [7.914, 4.876, 18.093], [5.012, 0.32, 20.315], [1.852, 1.39, 19.389], [3.707, 8.757, 21.983], [4.098, 9.903, 18.21], [7.522, 10.428, 20.062], [4.988, 3.478, 20.287], [4.886, 4.947, 18.114], [6.237, 8.754, 22.17], [5.125, 3.502, 22.463], [8.779, 5.257, 19.876], [4.762, 1.846, 18.174], [6.239, 1.751, 22.176], [3.686, 2.531, 15.964], [10.38, 7.003, 22.452], [3.583, 7.96, 18.465], [9.012, 7.006, 23.921], [6.568, 0.001, 23.988], [7.714, 8.754, 23.555], [8.965, 5.255, 21.968], [1.804, 6.945, 14.927], [1.314, 3.503, 23.99], [9.01, 0.006, 23.931], [3.711, 1.75, 21.982], [9.787, 8.329, 11.35], [6.357, 3.53, 18.339], [0.237, 3.645, 12.19], [7.716, 1.752, 23.559], [10.376, 0.006, 22.456], [3.759, 3.498, 23.939], [3.697, 1.874, 19.926], [8.669, 1.671, 19.882], [6.239, 5.254, 22.169], [6.57, 3.506, 23.984], [1.317, 7.0, 23.984], [7.645, 6.893, 19.976], [9.009, 3.504, 23.924], [8.364, 5.206, 16.145], [3.711, 5.249, 21.983], [5.216, 5.664, 16.077], [0.993, 1.754, 22.174], [6.57, 7.005, 23.983], [3.634, 0.096, 14.818], [3.758, 0.705, 16.559], [9.661, 8.339, 16.033], [4.601, 7.103, 20.045], [9.68, 4.012, 13.771], [4.792, 7.571, 16.861], [6.67, 0.9, 12.466], [0.38, 8.248, 14.729], [3.165, 1.12, 13.423], [7.238, 1.62, 18.283], [7.621, 3.468, 20.029], [6.439, 8.694, 16.085], [0.826, 3.205, 18.823], [0.099, 10.265, 9.795], [10.069, 10.441, 20.27], [3.199, 7.654, 13.743], [1.771, 8.736, 19.098], [4.834, 2.708, 12.379], [2.22, 3.648, 15.375], [9.807, 6.59, 16.725], [8.158, 9.227, 15.657], [7.04, 6.787, 16.101], [0.037, 4.992, 18.651], [6.049, 0.106, 18.661], [5.638, 8.655, 14.383], [8.675, 5.496, 14.037], [2.028, 2.413, 13.914]]}, "structure_after_r2SCAN": {"cell_angstrom": [10.5, 10.5, 29.0], "elements": "O O Si O Si O Si O O O O Si O Si O O Si O O O O O O Si O O O O Si O O O Si Si Si O O Si O O Si O Si O O Si Si O O Si O Si Si O Si Si O O O O O O O O O O O Si O O Si Si O O Hf Hf O O O Hf Hf O O O O Hf Hf O Hf O Hf Hf O O O O O O O Hf Hf O O O O O O O O O Hf Hf O O O Hf Hf O O Hf O Hf O O O O Hf O Hf Hf O Hf Hf O O O O O Hf O Hf O O O Ta Ga O Ta O O O Ga O O Ta Ta O O O O O Ta O O O O Ta O O O", "tags": "00001100111011010101000000110000100001011011001110101111010001100100101011122122111212212221211121221111211112211212122221222111222112221212122111111111111111111111111111", "positions_angstrom": [[2.664, 7.051, 7.227], [5.564, 3.476, 7.698], [6.219, 0.589, 6.728], [2.446, 10.055, 8.638], [4.38, 3.956, 11.467], [7.132, 8.78, 18.264], [6.163, 3.412, 6.198], [1.375, 8.033, 5.194], [2.269, 7.321, 16.914], [6.806, 6.742, 9.894], [2.657, 6.07, 19.041], [8.824, 4.387, 7.016], [5.269, 5.281, 11.482], [5.359, 1.202, 11.675], [7.292, 1.156, 7.84], [0.724, 5.808, 11.026], [5.41, 6.345, 5.704], [4.189, 6.963, 9.642], [6.736, 7.254, 5.395], [8.06, 1.975, 10.46], [0.376, 8.959, 7.446], [8.032, 5.595, 7.696], [9.531, 3.603, 8.256], [0.558, 3.048, 8.278], [3.46, 4.846, 8.277], [6.916, 9.828, 5.994], [5.756, 0.904, 10.105], [8.033, 9.966, 9.918], [0.179, 8.973, 5.847], [4.008, 6.889, 5.01], [3.392, 2.081, 8.298], [5.607, 4.732, 5.38], [1.268, 4.263, 11.104], [7.649, 8.38, 6.186], [3.836, 6.4, 8.154], [9.908, 4.815, 5.875], [5.872, 1.86, 5.731], [8.192, 1.506, 12.052], [5.21, 6.528, 7.303], [1.272, 7.912, 9.652], [9.417, 9.789, 10.805], [7.77, 8.082, 7.796], [5.408, 6.71, 10.72], [9.408, 6.713, 9.401], [9.162, 8.438, 5.548], [3.307, 0.58, 7.676], [7.946, 6.798, 8.748], [9.296, 0.302, 12.067], [8.566, 2.681, 13.068], [0.934, 4.253, 5.77], [2.815, 4.317, 11.618], [4.21, 3.451, 8.562], [7.289, 0.881, 9.49], [5.477, 5.967, 14.18], [1.057, 9.308, 8.858], [5.011, 7.391, 13.57], [0.987, 2.714, 5.148], [4.678, 3.318, 10.048], [1.383, 4.032, 7.299], [1.86, 5.415, 5.136], [4.829, 0.07, 7.424], [1.158, 3.33, 9.761], [5.954, 10.341, 16.615], [2.594, 0.757, 6.221], [7.766, 3.491, 6.216], [4.042, 0.34, 12.04], [0.278, 0.039, 5.341], [2.464, 6.873, 5.607], [5.346, 7.711, 11.992], [0.528, 1.597, 7.53], [0.063, 7.149, 10.415], [1.073, 1.298, 6.0], [10.285, 1.6, 18.432], [10.367, 3.166, 20.463], [8.773, 8.472, 19.882], [2.69, 8.603, 23.648], [1.22, 8.606, 22.254], [2.712, 3.519, 19.785], [9.191, 8.614, 22.047], [2.692, 1.601, 23.647], [1.012, 10.215, 18.642], [10.098, 8.706, 18.056], [10.373, 6.954, 20.254], [1.545, -0.146, 24.068], [9.673, 3.397, 15.615], [2.692, 5.099, 23.645], [10.608, 3.352, 22.532], [2.207, 0.212, 17.054], [7.945, 5.104, 23.632], [3.99, 6.851, 24.017], [5.354, 6.853, 22.542], [0.896, 6.832, 18.426], [3.988, -0.148, 24.022], [6.739, 3.958, 16.323], [1.569, 3.212, 17.071], [3.452, 5.052, 15.685], [9.191, 1.603, 22.05], [1.202, 4.824, 14.546], [1.223, 5.101, 22.249], [5.352, -0.147, 22.544], [4.108, 5.089, 19.923], [8.172, 4.702, 18.168], [5.244, 0.168, 20.383], [2.064, 1.236, 19.51], [3.937, 8.607, 22.061], [4.347, 9.739, 18.272], [7.752, 10.273, 20.144], [5.224, 3.318, 20.365], [5.119, 4.794, 18.182], [6.467, 8.604, 22.248], [5.356, 3.352, 22.541], [9.022, 5.103, 19.95], [4.972, 1.691, 18.236], [6.469, 1.601, 22.255], [3.915, 2.364, 15.984], [10.61, 6.853, 22.53], [3.818, 7.803, 18.535], [9.242, 6.856, 24.0], [6.799, -0.149, 24.066], [7.944, 8.604, 23.633], [9.195, 5.105, 22.046], [2.019, 6.763, 15.017], [1.544, 3.353, 24.068], [9.24, -0.144, 24.01], [3.941, 1.6, 22.061], [9.802, 8.285, 11.338], [6.592, 3.379, 18.408], [0.396, 3.56, 12.224], [7.946, 1.602, 23.637], [10.606, -0.144, 22.534], [3.989, 3.348, 24.017], [3.927, 1.725, 20.002], [8.895, 1.517, 19.96], [6.469, 5.104, 22.247], [6.8, 3.356, 24.062], [1.547, 6.85, 24.063], [7.889, 6.741, 20.038], [9.239, 3.355, 24.003], [8.587, 5.043, 16.228], [3.941, 5.099, 22.061], [5.438, 5.501, 16.126], [1.223, 1.604, 22.252], [6.801, 6.855, 24.061], [3.818, -0.09, 14.89], [4.0, 0.548, 16.62], [9.884, 8.17, 16.11], [4.845, 6.948, 20.111], [9.86, 3.882, 13.823], [5.025, 7.402, 16.921], [6.735, 0.902, 12.484], [0.609, 8.074, 14.815], [3.272, 0.934, 13.526], [7.464, 1.47, 18.364], [7.85, 3.318, 20.11], [6.657, 8.526, 16.152], [1.061, 3.04, 18.915], [0.114, 10.234, 9.798], [10.299, 10.284, 20.345], [3.408, 7.491, 13.853], [2.011, 8.591, 19.164], [4.892, 2.693, 12.367], [2.422, 3.481, 15.45], [10.043, 6.42, 16.807], [8.379, 9.047, 15.735], [7.259, 6.615, 16.16], [0.288, 4.842, 18.754], [6.284, -0.054, 18.735], [5.864, 8.495, 14.448], [8.887, 5.374, 14.111], [2.141, 2.229, 14.013]]}, "run_times": ["melt and quench of 2 cells with the learned potential PET-MAD, 64 runs (170 atoms): 2,412 to 5,219 s each on 4 vCPUs (AMD EPYC, Intel Xeon).", "r²SCAN relaxation, 128 runs (170 atoms): 120 to 754 s each on 16 vCPUs (AMD EPYC, Intel Xeon).", "HSE06 single point, 4 runs (170 atoms): 473 to 785 s each on 16 vCPUs (AMD EPYC, Intel Xeon)."]}